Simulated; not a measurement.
{"material": "amorphous Ge₃₁Ga₁₁Se₅₈", "nominal_atomic_percent": {"Ga": 11.0, "Ge": 31.0, "Se": 58.0}, "how_its_cells_were_made": "A learned potential (a NEP) cooled 6 melts of about 100 atoms (starting temperature 1200 K) at 0.7 K/ps, under 0.3 GPa, and another, PET-MAD, annealed them. VASP, in r²SCAN+rVV10 without spin, then relaxed each glass's atoms and volume at 0 K. The melts were cooled under a load, which was chosen to bring six trial glasses near their measured densities. So fast a quench leaves more disorder than a real glass has, and the composition may really crystallise or unmix.", "cell": "Number 1 of 6. One cell's values scatter about the glass's.", "atoms_in_the_cell": {"Ga": 10, "Ge": 30, "Se": 56}, "structure": {"method": "A learned potential's quench, last relaxed in r²SCAN+rVV10 by our DFT code.", "cubic_cell_side_angstrom": 13.836, "positions_angstrom": {"Ga": [[13.13, 2.79, 3.31], [12.3, 5.74, 9.42], [0.32, 2.27, 8.64], [7.51, 10.3, 8.42], [5.1, 6.17, 0.54], [7.8, 9.24, 4.86], [4.24, 2.39, 7.92], [9.37, 11.41, 2.49], [5.09, 3.7, 12.35], [7.63, 2.3, 10.2]], "Ge": [[8.06, 10.46, 12.08], [4.16, 3.21, 4.76], [0.29, 4.37, 13.76], [12.43, 13.43, 7.36], [1.41, 9.25, 3.88], [7.87, 7.92, 1.44], [5.98, 1.19, 1.9], [6.97, 4.6, 2.76], [3.06, 1.29, 0.04], [4.55, 10.05, 0.3], [2.95, 5.44, 7.96], [9.5, 5.04, 5.33], [0.03, 13.05, 10.42], [11.59, 6.83, 12.68], [9.2, 13.15, 10.46], [9.81, 8.68, 10.43], [10.11, 0.27, 8.24], [0.53, 8.72, 0.67], [12.82, 0.95, 0.33], [13.45, 5.06, 5.89], [4.62, 8.3, 8.5], [8.89, 4.33, 12.59], [2.26, 11.98, 12.28], [4.23, 10.1, 6.11], [11.89, 0.05, 3.78], [10.53, 7.99, 7.03], [11.27, 8.62, 2.86], [7.53, 1.91, 6.92], [6.98, 11.64, 2.26], [0.92, 6.72, 7.04]], "Se": [[9.92, 10.31, 4.56], [0.63, 0.74, 6.89], [6.55, 10.96, 6.23], [7.07, 11.96, 10.16], [6.1, 8.11, 13.37], [6.3, 9.37, 2.96], [6.74, 8.3, 9.45], [10.24, 11.69, 11.94], [9.46, 2.61, 8.56], [9.21, 5.26, 2.89], [6.67, 2.6, 3.98], [11.32, 2.13, 4.74], [13.72, 11.89, 12.48], [6.85, 4.26, 0.35], [0.65, 8.87, 6.1], [9.23, 6.77, 12.79], [5.02, 4.54, 7.01], [2.38, 13.34, 10.33], [1.06, 3.99, 4.39], [10.37, 13.5, 2.03], [8.24, 7.25, 6.14], [9.87, 9.61, 0.92], [3.4, 5.2, 13.03], [3.55, 10.43, 8.37], [2.41, 3.39, 9.32], [1.02, 1.99, 12.89], [13.01, 11.6, 8.79], [0.16, 0.56, 2.63], [6.41, 11.81, 13.76], [5.99, 1.07, 8.91], [8.58, 1.04, 11.95], [12.64, 6.86, 0.96], [12.7, 1.3, 10.35], [2.92, 12.81, 0.58], [12.11, 8.74, 11.45], [12.14, 3.36, 1.15], [11.72, 6.01, 4.66], [0.07, 7.44, 9.11], [4.52, 7.74, 6.13], [5.13, 6.05, 2.95], [12.4, 12.19, 5.33], [3.64, 6.67, 9.86], [8.67, 13.62, 6.42], [3.7, 2.34, 2.02], [3.76, 1.12, 6.01], [13.41, 10.24, 2.59], [6.9, 4.51, 10.85], [9.91, 10.18, 8.25], [3.08, 10.98, 4.21], [10.02, 6.43, 9.06], [5.59, 13.13, 3.46], [3.43, 9.98, 11.91], [12.31, 4.72, 11.69], [12.5, 3.88, 7.8], [2.02, 7.57, 2.38], [4.76, 1.4, 12.23]]}}, "density": {"method": "The volume that VASP's r²SCAN+rVV10 gave after the learned potential's quench.", "known_error": "It was about 4% under the measured density in 32 chalcogenide glasses and films.", "g_per_cm3": 4.58}, "thermal_conductivity": {"method": "Calculated by the harmonic theory of Allen and Feldman, in r²SCAN+rVV10 without spin, by our plane-wave PAW DFT code. That relaxed the cell's atoms again at its volume, to 0.003 eV/Å, and found its force constants by perturbation theory, at 420 eV and Γ. They were interpolated to 4×4×4 wavevectors, with the long-ranged forces of the Born charges. A mode's diffusivity sums its couplings to the others by the heat flux, and we gave that sum's delta function a Gaussian's standard deviation of 0.45 meV, which is four spacings of the lower half of the modes. The modes have Bose–Einstein statistics, and the structure is frozen at every temperature. Anharmonicity, the long free paths of sound waves, any electrons' heat and a film's interfaces are left out.", "known_error": "It usually reads low, and it failed its check on changes. For about 35 chalcogenide glasses and films at room temperature, it gave a median of about 0.75 of the measured value, and 0.6 to 1.15 for eight in ten. Most bulk selenides read about 0.7, as did Ge₂Sb₂Te₅, the best-measured film, while one laboratory's films and two Te-rich glasses mostly read high. It followed the changes among bulk Ge–Ga–Se glasses, but among like tellurides it did worse than assuming none. Other temperatures are unchecked, and many such glasses soften or crystallise below 600 K.", "at_300_k_w_per_m_k": 0.187, "along_x_y_and_z_at_300_k_w_per_m_k": [0.186, 0.18, 0.194], "by_temperature_w_per_m_k": {"100 K": 0.164, "150 K": 0.177, "200 K": 0.182, "250 K": 0.185, "300 K": 0.187, "400 K": 0.188, "500 K": 0.189, "600 K": 0.19}}, "dielectric_response": {"method": "Perturbation theory in r²SCAN+rVV10 by our DFT code, on one shifted k-point, with the ions' part from the harmonic modes at Γ. One soft mode can dominate that part in a cell.", "known_error": "These weren't checked against measurements, and defect levels in a quenched cell's gap can inflate them. In 99 chalcogenide cells the electronic constant was a median 6% above that of a method in VASP, and the static one 9%.", "electronic_dielectric_constant": 7.95, "static_dielectric_constant": 12.9, "mean_born_charges_e": {"Ga": 2.41, "Ge": 2.32, "Se": -1.67}}, "run_times": ["r²SCAN+rVV10 relaxation, perturbation theory with a field and Allen–Feldman sums in our DFT code (96 atoms): 3,323 s on 16 vCPUs (AMD EPYC)."]}